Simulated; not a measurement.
{"formula": "BaAu2Zn3", "space_group": "C2/m", "property": "optical response and colour of a metal", "method": {"name": "r²SCAN", "program": "dft", "known_error": "In our tests on 21 metals, its reflectance near 633 nm missed the measured one by 4 percentage points in the median, but by 19 to 28 in copper, TiN and AuAl₂, and in an earlier test by 38 in VN."}, "notes": ["The spectrum is that of independent particles, without local fields or spin–orbit coupling. The free electrons' damping isn't calculated, but taken as 0.1 eV. The transitions between bands are smeared by 0.1 eV, and their lifetimes, which would smooth peaks and dips, are left out.", "A reflectance is a flat surface's at normal incidence, and the colour is that of its mirror reflection in daylight. They and ε are means over polarisations. The film is free-standing and has that mean ε, and the sunlight is AM1.5G. The sphere is far smaller than the wavelength, and a value for a range is a mean over photon energy.", "r²SCAN puts the filled d bands of Au too high, so any transitions from them begin too low, in a true metal by some tenths of an eV.", "The lowest plasmon is taken as the first energy at which ε₁ rises through zero with an ε₂ under 2, or under 5 if that zero is sharp. The strongest peak of energy loss can lie far higher. Over 8 eV ε₁ often grazes zero, so the plasmon can be many eV wide, and another zero could have counted. Its energy hasn't been tested against measurement."], "values": {"unscreened_plasma_energy_of_free_electrons_eV": 4.11, "least_unscreened_plasma_energy_over_polarisations_eV": 2.32, "polarisation_of_plasmon_and_onset": "in the direction in which the crystal conducts best", "lowest_plasmon_eV": 8.83, "interband_onset_eV": null, "reflectance_percent": {"450 nm": 62, "550 nm": 69, "633 nm": 70, "650 nm": 71}, "permittivity_at_633_nm": {"ε1": -13, "ε2": 15}, "interband_ε2": {"0.5 eV": 89, "0.75 eV": 68, "1 eV": 45, "1.25 eV": 34, "1.5 eV": 23, "2 eV": 15, "3 eV": 7.4, "5 eV": 4.8}, "plasmonic_quality_−ε1/ε2_at_633_nm": 0.83, "colour_CIELAB": {"L*": 86, "a*": -1, "b*": 5, "C*": 5}, "sunlight_absorbed_by_an_opaque_piece_percent": 30, "daylight_through_a_10_nm_film_percent": 29, "width_of_hyperbolic_range_eV": 0.0, "absorption_of_a_small_sphere_in_water_um2_per_um3": {"400 to 700 nm": 22, "700 to 1350 nm": 3.6}, "mean_interband_ε2_from_800_to_2500_nm": 49}, "structure": {"cell": {"a": 15.905, "b": 4.454, "c": 8.118, "beta": 114.8}, "sites": [["Ba", "4i", 0.1526, 0, 0.0844], ["Au", "4i", 0.1745, 0, 0.6364], ["Au", "4i", 0.4827, 0, 0.8136], ["Zn", "4i", 0.0092, 0, 0.3496], ["Zn", "4i", 0.3132, 0, 0.5458], ["Zn", "4i", 0.4085, 0, 0.3506]], "relaxed_in": "r²SCAN", "starting_structure": "a calculated one from the Alexandria database"}, "ground_state": {"method": "r²SCAN", "program": "dft", "energy_above_hull_meV_per_atom": 48, "magnetic_order": "none"}, "notes_on_the_results": {"notes": ["The free electrons' plasma energy is 4.11 eV (5.0 along b, 4.5 along a and 2.3 perpendicular to the ab plane). The plasmon is given for light polarised in the direction in which the crystal conducts best. That polarisation's ε₁ first rises through zero at 7.74 eV, but with an ε₂ of 2.1 that is too damped to count as a plasmon. With such a loss a zero counts only if its width is under a fifth of its energy, and this one's width is more than that energy. The lowest zero that is sharp, or has little loss, is the plasmon at 8.83 eV.", "For light polarised in the direction in which the crystal conducts best, the ε₂ of the transitions between bands is already over 1 at 0.3 eV, the lowest energy that is looked at, so no onset is given. A clear window, in which it stays under 1 just above the plasmon, is looked for only where the plasmon lies under 5 eV.", "At 633 nm, by axis, ε is −18 + 16i along b, −17 + 11i at 16° from a and −3.6 + 19i at 41° from c. Depending on the polarisation, the reflectance runs from 57 to 79%, a contrast of 22 points.", "The absorption of a small sphere of it in water has no strong, clear peak between 0.5 and 5 eV, but rises to 86 μm² per μm³ by 5 eV. The sphere's plasmon needs ε₁ near −3.5 and a small ε₂.", "From 0.3 eV, the lowest energy that is looked at, to 1.32 eV, ε₁ is negative for one polarisation and positive for another, and that is the widest of several such stretches. But to count as hyperbolic it has to be larger in size than ε₂ in both, and no such range is 0.05 eV wide. Within that stretch it comes nearest at 1.12 eV, where ε is −51 + 45i at 14° from a and 6.9 + 32i at 39° from c.", "The remaining notes are on the crystal's structure and ground state.", "The crystal lies 48 meV per atom above another structure of this formula, one from our own calculations in space group Cmcm."]}, "run_times": {"this_property": ["r²SCAN single point with independent-particle optics (12 atoms, 240 k-points, 60-point k-mesh for the optics, 170 bands, k·p interpolation between the k-points): 45 s on 16 vCPUs (AMD EPYC)."]}}